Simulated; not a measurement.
{"formula": "Au2AgIn", "space_group": "Pmmn", "property": "relaxed structure and formation energy", "method": {"name": "r²SCAN", "program": "dft", "known_error": "On alloys and other crystals with few anions or none in our tests, it missed measured formation enthalpies by 0.05 eV per atom and volumes by 1.5% on average. Its competing phases and elements may have used any of our builds. Put on one zero, their energies agreed within 0.13 meV per atom in nine of ten, but about one magnetic run in fifty ended in another state."}, "notes": ["The values with spin–orbit coupling rest on a further run, with no atom moved. All the others leave it out.", "The hull is built from a list of measured and predicted phases of these elements, in the same method. Most of those were relaxed by a learned potential and then loosely by DFT, which in a few left the potential's cell as it was.", "In our tests the cohesive energies of 22 transition metals missed by 0.4 eV per atom on average, and a compound carries its elements' errors in proportion.", "The states at the Fermi level are averaged over about 0.1 eV.", "The formation energy is relative to fcc Au, fcc Ag and tetragonal In."], "structure": {"origin_choice": 2, "cell": {"a": 4.771, "b": 6.235, "c": 4.944}, "sites": [["Au", "4e", 0.25, 0.0016, 0.1851], ["Ag", "2a", 0.25, 0.25, 0.6856], ["In", "2b", 0.25, 0.75, 0.6899]], "relaxed_in": "r²SCAN", "before_relaxation": {"source": "a calculated one from the Alexandria database", "space_group": "Pmmn", "origin_choice": 2, "cell": {"a": 4.819, "b": 5.934, "c": 5.292}, "sites": [["Au", "4e", 0.25, 0.0006, 0.1717], ["Ag", "2a", 0.25, 0.25, 0.6725], ["In", "2b", 0.25, 0.75, 0.675]]}}, "values": {"formation_energy_eV_per_atom": -0.159, "energy_above_hull_meV_per_atom": 20, "cohesive_energy_eV_per_atom": 3.19, "band_gap_eV": 0.0, "states_at_fermi_level_per_eV_per_atom": 0.28, "unenhanced_sommerfeld_coefficient_mJ_per_K2_per_mol_of_atoms": 0.66, "density_g_per_cm3": 13.92, "volume_Å3_per_atom": 18.39, "magnetic_order": "none", "formation_energy_with_spin_orbit_eV_per_atom": -0.157, "band_gap_with_spin_orbit_eV": 0.0, "states_at_fermi_level_with_spin_orbit_per_eV_per_atom": 0.29, "dimensions_of_bonding": 3, "is_polar": false, "nearest_neighbours_Å": {"Au–Ag": 2.91, "Au–In": 2.91}, "neighbours": {"Au": "4 In (3 at 2.91 and 1 at 2.95 Å), 4 Ag (1 at 2.91, 1 at 2.92 and 2 at 2.93 Å) and 4 Au (2 at 3.01, 1 at 3.10 and 1 at 3.14 Å) [anticuboctahedron]", "Ag": "8 Au (2 at 2.91, 2 at 2.92 and 4 at 2.93 Å) and 4 In (2 at 3.02 and 2 at 3.12 Å) [anticuboctahedron]", "In": "8 Au (6 at 2.91 and 2 at 2.95 Å) and 4 Ag (2 at 3.02 and 2 at 3.12 Å) [anticuboctahedron]"}, "lowest_mixture_of_other_formulas": [{"formula": "AgAu", "space_group": "P4/mmm", "share_of_atoms": 0.5, "formation_energy_eV_per_atom": -0.079, "structure_is_by_analogy": true}, {"formula": "AuIn", "space_group": "Cmcm", "share_of_atoms": 0.5, "formation_energy_eV_per_atom": -0.28, "structure_is_from": "our own calculations"}], "energy_above_that_mixture_meV_per_atom": 20}, "notes_on_the_results": {"notes": ["DFT reaches this structure both by itself and after a learned potential has taken the relaxation's first steps. No distortion of lower symmetry was looked for, except any that an order of spins or orbitals brings, so the crystal may be unstable against one.", "Another structure of this formula, one from the Materials Project in space group Fm-3m, lies 16 meV per atom above the crystal.", "The relaxed crystal is itself among the listed phases, one from Alexandria.", "No lower state came from starting with parallel spins."]}, "run_times": {"relaxation_and_ground_state": ["The learned potential PET-MAD, first guess at the structure, which DFT may not use (8 atoms): 12 s on 4 vCPUs (Intel Xeon).", "r²SCAN single point, 6 runs (8 atoms): from 9 s (240 k-points, light settings) to 19 s (588 k-points) on 4 vCPUs (AMD EPYC), summing to 79 s.", "r²SCAN relaxation, 2 runs (8 atoms): 14 s (240 k-points, 12 steps) and 17 s (588 k-points, 7 steps) on 16 vCPUs (AMD EPYC).", "r²SCAN relaxation (8 atoms, 96 k-points, 4 steps): 11 s on 4 vCPUs (AMD EPYC).", "r²SCAN single point with band energies (8 atoms, 300 k-points, bands at 264 k-points): 9 s on 16 vCPUs (AMD EPYC).", "r²SCAN single point with density of states (8 atoms, 180 k-points, 1,440-point k-mesh for the density of states): 15 s on 16 vCPUs (AMD EPYC).", "r²SCAN+SOC single point with density of states (8 atoms, 180 k-points, 1,440-point k-mesh for the density of states): 38 s on 16 vCPUs (AMD EPYC).", "Together these used 32 vCPU-minutes."]}}